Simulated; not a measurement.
{"formula": "Ba2InSbTe5", "space_group": "Cmc2_1", "property": "effective masses", "method": {"name": "r²SCAN+rVV10 without spin–orbit coupling or phonons, as the bare bands' conductivity masses, averaged over each edge's carriers at 300 K", "program": "The DFT code and BoltzTraP2 26.3.1", "known_error": "In our tests against HSE06 with spin–orbit coupling, r²SCAN's mean masses were 8% off for the electrons of 12 semiconductors and 13% off for the holes of nine, which were mostly too light."}, "notes": ["A carrier's mass is the harmonic mean over directions.", "The distance to the next band is the least at one k-point, among the states within 0.1 eV of the edge.", "Spin–orbit coupling on its heavy atoms can change the masses markedly.", "Coordinates of k are in the reciprocal axes of the conventional cell.", "The remaining notes are on the crystal's structure and ground state.", "Without spin–orbit coupling, a narrow gap in r²SCAN+rVV10 of a compound of Sb, Te, Hg or Tl can be too wide as well as too narrow."], "structure": {"cell": {"a": 4.576, "b": 20.415, "c": 13.982}, "sites": [["Ba", "4a", 0, 0.1132, 0], ["Ba", "4a", 0, 0.1286, 0.3772], ["In", "4a", 0, 0.4356, 0.243], ["Sb", "4a", 0, 0.216, 0.6657], ["Te", "4a", 0, 0.0475, 0.6273], ["Te", "4a", 0, 0.2826, 0.0229], ["Te", "4a", 0, 0.3068, 0.3228], ["Te", "4a", 0, 0.355, 0.6866], ["Te", "4a", 0, 0.4966, 0.9138]], "relaxed_in": "r²SCAN+rVV10", "starting_structure": "a calculated one from the Alexandria database"}, "values": {"electron_mass_mₑ": 0.23, "electron_masses_by_direction_mₑ": {"along a": 0.14, "along c": 0.25, "along b": 0.49}, "electron_density_of_states_mass_mₑ": 0.24, "effective_density_of_conduction_states_at_300_K_per_cm3": 2.9e+18, "conduction_bottom_at": "Γ", "distance_to_the_next_conduction_band_eV": 0.24, "hole_mass_mₑ": 0.49, "hole_masses_by_direction_mₑ": {"along a": 0.31, "along c": 0.36, "along b": 5.4}, "hole_density_of_states_mass_mₑ": 1.1, "effective_density_of_valence_states_at_300_K_per_cm3": 2.9e+19, "valence_top_at": "near k = (0.26, 0.99, 0)", "distance_to_the_next_valence_band_eV": 0.47}, "ground_state": {"method": "r²SCAN+rVV10", "program": "dft", "energy_above_hull_meV_per_atom": 0, "magnetic_order": "none"}, "run_times": {"this_property": ["r²SCAN+rVV10 single point with band energies, 6 runs (18 atoms, 40 k-points): from 36 s (bands at 26 k-points) to 2.5 min (bands at 264 k-points) on 16 vCPUs (Intel Xeon), summing to 11 min.", "BoltzTraP2, band interpolation and Boltzmann transport (18 atoms, 6 bands, 643 irreducible k-points): 13 s on 4 vCPUs (AMD EPYC).", "Together these used 2.9 vCPU-hours."]}}